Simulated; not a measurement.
{"material": "amorphous SiO₂/largely crystalline HfO₂ with an oxide layer of 75% Ca and 25% In", "family": "dipole layers between amorphous silica and largely crystalline hafnia", "design": {"dopant": "In", "codopant": "Ca", "share": 75}, "added_cations_1e14_per_cm2": {"Ca": 5.44, "In": 1.81}, "method": "Learned potentials made this structure. NEP89 quenched the two films, and PET-MAD relaxed them, and then, with every mass set to 25 u, melted the middle of the stack at 5000 K, held it at 3200 K for 4.5 ps, cooled it to 1400 K in 9 ps and then to 100 K, and relaxed it. r²SCAN at 500 eV (PAW, Γ point, dipole correction) then relaxed it for up to 12 steps, towards 0.12 eV/Å. Atoms tagged 0 stayed where the potentials put them, and those tagged 2 moved as one body. The undoped stacks' and crystalline oxides' values were calculated beforehand in the DFT code, with the same PAW files. A threshold shift is the vacuum step of a blank, which is the same stack with a layer of HfO₂, less this stack's.", "check_against_measurements": "This method missed its check: for six elements, differences between mean shifts were 0.32 V off, where 0.25 was allowed and predicting no change gives 0.44. That supports a large change's direction, and not its size. The other quantities are unchecked. No measured shift was compared for Ca. No measured shift was compared for In.", "limits": "There is no silicon channel, gate metal or fixed charge, and the layer was put at the interface by hand. The potentials have no explicit long-range electrostatics. PET-MAD's energies favour large dipoles more than r²SCAN's do, so it probably exaggerates differences between layers. The slab's free faces can set its gap. The melt's height is fixed by an assumed volume for each oxide, which the added thickness mostly repeats.", "note": "This is one small glass. Its step scatters from glass to glass by 0.6 to 1.2 V, depending on the layer, so only the mean of many is a prediction. A state's shares are as the DFT code divides it among the atoms, and another division would give other shares.", "zero_of_the_shifts": "The blank only adds HfO₂ to HfO₂, which should shift nothing, yet its vacuum step lies 0.26 ± 0.05 V from that of the stack with no layer, for an unknown cause. So the zero of these shifts is unsure by about that much, and those from the blank were mostly more negative than the measured ones.", "threshold_shift_of_all_cells_V": {"mean": -0.703, "standard_error": 0.071, "cells": 127, "mean_from_the_stack_with_no_layer": -0.442}, "r2SCAN": {"vacuum_step_hafnia_less_silica_eV": -1.429, "slab_gap_eV": 2.938, "highest_filled_state_shares": {"Si": 0.04, "O": 0.94, "Hf": 0.0, "In": 0.0, "Ca": 0.02}, "lowest_empty_state_shares": {"Si": 0.01, "O": 0.53, "Hf": 0.15, "In": 0.28, "Ca": 0.02}, "threshold_shift_V": -0.115, "largest_force_left_eV_per_angstrom": 0.068, "dopants": {"Ca": {"effective_coordination_number": 4.83, "oxygen_bond_angstrom": 2.335, "share_of_its_oxygens_on_Si": 0.42, "share_of_its_oxygens_on_Hf": 0.62}, "In": {"effective_coordination_number": 4.27, "oxygen_bond_angstrom": 2.089, "share_of_its_oxygens_on_Si": 0.33, "share_of_its_oxygens_on_Hf": 0.67}}, "Si_O_Si_bridges": 42, "oxygens_on_one_Si": 11, "O_O_bonds": 0}, "structure_from_the_learned_potentials": {"cell_angstrom": [10.5, 10.5, 29.0], "elements": "Si O Si Si Si O O O O Si O O Si O O O O O Si O O Si O O Si Si O Si O Si O O O O Si O O Si O Si O O O Si Si O Si Si Si O Si O O O Si O O O O O O O O Si O O O O O Si O O Hf O Hf O O O O O O Hf O O O Hf Hf O Hf O O Hf Hf Hf O O Hf O Hf O O Hf Hf Hf O Hf O O O Hf O O Hf Hf Hf O O O O O O Hf O O Hf O O O O O O O O O O Hf O O Hf Hf O O O O O O O O In Ca Ca O Ca O O Ca Ca O O In Ca", "tags": "00001001110001000001110011011001110110111000011011000011100110111100100022121212221221212222211121112112212222112212212112211122222111111211111111111111111111111", "positions_angstrom": [[8.664, 9.329, 6.39], [10.185, 8.838, 6.329], [7.684, 6.596, 6.243], [7.259, 2.282, 8.669], [6.473, 0.099, 13.878], [2.057, 10.131, 6.311], [5.978, 1.662, 7.875], [3.164, 5.446, 11.959], [4.79, 7.458, 12.083], [2.767, 2.379, 9.234], [9.453, 3.037, 5.396], [3.985, 9.291, 7.786], [4.941, 5.082, 6.416], [10.472, 0.576, 9.162], [10.035, 4.465, 7.646], [1.264, 8.725, 8.375], [8.048, 9.364, 7.91], [1.68, 3.224, 8.443], [7.469, 8.053, 8.71], [1.314, 9.13, 20.021], [3.658, 7.262, 9.775], [2.001, 9.921, 13.61], [6.226, 5.941, 5.9], [8.746, 0.332, 5.78], [5.283, 4.342, 9.312], [4.166, 6.359, 11.07], [8.416, 2.32, 7.554], [8.103, 1.206, 11.489], [4.149, 3.201, 9.51], [5.539, 1.998, 6.33], [4.389, 0.881, 6.059], [9.062, 7.7, 12.514], [0.007, 8.685, 10.58], [7.489, 1.406, 10.021], [3.386, 0.126, 7.101], [2.196, 1.897, 10.676], [0.431, 4.919, 10.054], [2.026, 5.938, 6.264], [7.588, 9.665, 14.623], [4.45, 9.036, 11.954], [6.793, 3.747, 9.19], [6.88, 1.986, 5.407], [7.811, 8.13, 5.642], [4.512, 8.522, 9.088], [0.859, 4.606, 8.56], [1.384, 0.86, 12.986], [2.224, 2.104, 12.252], [1.22, 8.806, 6.753], [2.323, 4.911, 13.24], [5.312, 5.341, 10.574], [9.922, 4.499, 6.016], [8.8, 5.603, 5.621], [1.813, 5.718, 7.865], [5.887, 7.891, 8.569], [9.022, 8.642, 11.251], [1.523, 3.531, 12.706], [2.9, 9.284, 12.414], [4.932, 5.23, 8.02], [3.539, 5.602, 5.798], [0.717, 9.084, 14.14], [3.719, 2.092, 12.826], [0.9, 5.006, 5.5], [4.679, 9.516, 10.404], [0.42, 9.644, 9.365], [7.932, 8.052, 10.232], [8.664, 10.158, 11.666], [4.967, 3.49, 6.106], [1.839, 7.519, 6.011], [2.905, 10.321, 14.889], [8.409, 1.913, 5.983], [7.998, 6.759, 7.858], [3.024, 1.074, 8.344], [6.313, 5.39, 22.078], [7.424, 3.64, 21.787], [2.133, 1.496, 18.013], [10.146, 0.138, 21.59], [8.108, 10.111, 17.393], [7.755, 1.891, 23.601], [7.146, 2.204, 17.388], [4.946, 1.888, 23.553], [10.145, 3.633, 21.586], [3.648, 0.137, 23.176], [2.021, 6.496, 16.791], [2.176, 0.137, 21.784], [7.426, 0.142, 21.788], [9.995, 6.886, 14.004], [1.061, 1.887, 22.067], [5.862, 7.647, 16.343], [1.063, 8.888, 22.069], [2.504, 8.888, 23.599], [2.504, 1.89, 23.593], [8.9, 3.638, 23.174], [1.063, 5.386, 22.068], [0.014, 3.761, 19.395], [5.432, 0.0, 18.074], [2.808, 10.065, 17.821], [6.314, 8.892, 22.076], [8.688, 9.224, 19.863], [9.05, 7.174, 19.59], [6.086, 5.103, 19.764], [4.897, 0.14, 21.593], [5.663, 6.478, 18.125], [10.288, 10.355, 19.526], [8.9, 0.14, 23.176], [7.757, 5.389, 23.604], [8.979, 1.523, 17.072], [10.198, 1.888, 23.546], [4.947, 5.389, 23.552], [2.175, 7.138, 21.786], [6.31, 1.891, 22.077], [3.548, 1.592, 19.405], [8.851, 5.069, 19.584], [3.649, 7.137, 23.178], [3.646, 3.638, 23.176], [7.139, 0.213, 19.184], [10.143, 7.136, 21.586], [4.947, 8.887, 23.549], [0.304, 0.452, 17.553], [2.504, 5.387, 23.598], [8.855, 1.401, 19.308], [6.33, 2.13, 19.889], [8.903, 7.138, 23.177], [7.757, 8.894, 23.603], [0.885, 1.826, 19.839], [4.202, 9.854, 19.432], [3.056, 4.498, 14.638], [4.896, 7.138, 21.593], [10.198, 5.386, 23.542], [4.896, 3.638, 21.594], [2.176, 3.639, 21.781], [10.199, 8.883, 23.545], [9.374, 7.625, 15.753], [10.417, 7.676, 18.39], [3.176, 2.443, 16.536], [4.226, 7.884, 18.7], [7.697, 8.446, 16.387], [1.068, 5.305, 19.98], [7.425, 7.141, 21.793], [7.438, 3.754, 18.711], [2.63, 4.665, 16.681], [9.195, 2.026, 15.226], [7.519, 7.358, 18.258], [1.421, 3.558, 17.878], [6.086, 9.194, 20.05], [9.266, 2.177, 11.941], [1.196, 6.018, 13.518], [6.742, 4.892, 17.232], [4.027, 4.908, 18.105], [3.889, 1.803, 14.792], [4.461, 9.461, 16.321], [0.944, 8.624, 16.6], [7.096, 1.187, 12.82], [8.081, 4.02, 15.503], [9.038, 5.223, 13.916], [9.314, 3.493, 17.7], [9.918, 4.284, 11.812], [2.1, 7.074, 19.134], [5.641, 0.801, 15.072], [5.433, 9.721, 13.005], [4.526, 3.408, 19.553], [9.658, 0.555, 13.708]]}, "structure_after_r2SCAN": {"cell_angstrom": [10.5, 10.5, 29.0], "elements": "Si O Si Si Si O O O O Si O O Si O O O O O Si O O Si O O Si Si O Si O Si O O O O Si O O Si O Si O O O Si Si O Si Si Si O Si O O O Si O O O O O O O O Si O O O O O Si O O Hf O Hf O O O O O O Hf O O O Hf Hf O Hf O O Hf Hf Hf O O Hf O Hf O O Hf Hf Hf O Hf O O O Hf O O Hf Hf Hf O O O O O O Hf O O Hf O O O O O O O O O O Hf O O Hf Hf O O O O O O O O In Ca Ca O Ca O O Ca Ca O O In Ca", "tags": "00001001110001000001110011011001110110111000011011000011100110111100100022121212221221212222211121112112212222112212212112211122222111111211111111111111111111111", "positions_angstrom": [[8.664, 9.329, 6.39], [10.185, 8.838, 6.329], [7.684, 6.596, 6.243], [7.259, 2.282, 8.669], [6.674, 0.222, 13.798], [2.057, 10.131, 6.311], [5.978, 1.662, 7.875], [3.161, 5.557, 11.869], [4.881, 7.498, 12.051], [2.786, 2.396, 9.225], [9.453, 3.037, 5.396], [3.985, 9.291, 7.786], [4.941, 5.082, 6.416], [10.538, 0.605, 9.194], [10.035, 4.465, 7.646], [1.264, 8.725, 8.375], [8.048, 9.364, 7.91], [1.68, 3.224, 8.443], [7.469, 8.053, 8.71], [1.888, 9.752, 19.979], [3.653, 7.294, 9.766], [2.179, 10.068, 13.607], [6.226, 5.941, 5.9], [8.746, 0.332, 5.78], [5.3, 4.352, 9.307], [4.221, 6.419, 11.037], [8.416, 2.32, 7.554], [8.193, 1.324, 11.452], [4.174, 3.208, 9.491], [5.539, 1.998, 6.33], [4.389, 0.881, 6.059], [9.036, 7.852, 12.553], [-0.015, 8.704, 10.57], [7.522, 1.423, 10.007], [3.386, 0.126, 7.101], [2.271, 1.987, 10.71], [0.458, 4.938, 10.055], [2.026, 5.938, 6.264], [7.921, 9.987, 14.543], [4.654, 9.098, 11.941], [6.803, 3.753, 9.178], [6.88, 1.986, 5.407], [7.811, 8.13, 5.642], [4.512, 8.522, 9.088], [0.859, 4.606, 8.56], [1.579, 1.014, 13.026], [2.394, 2.254, 12.271], [1.22, 8.806, 6.753], [2.39, 5.106, 13.207], [5.348, 5.368, 10.561], [9.922, 4.499, 6.016], [8.8, 5.603, 5.621], [1.813, 5.718, 7.865], [5.887, 7.891, 8.569], [9.006, 8.743, 11.257], [1.673, 3.649, 12.781], [3.157, 9.451, 12.48], [4.932, 5.23, 8.02], [3.539, 5.602, 5.798], [0.873, 9.23, 14.03], [3.896, 2.247, 12.827], [0.9, 5.006, 5.5], [4.758, 9.536, 10.371], [0.436, 9.656, 9.367], [7.915, 8.138, 10.239], [8.727, 10.278, 11.661], [4.967, 3.49, 6.106], [1.839, 7.519, 6.011], [3.004, 10.436, 14.97], [8.409, 1.913, 5.983], [7.998, 6.759, 7.858], [3.024, 1.074, 8.344], [6.962, 6.052, 22.025], [8.074, 4.302, 21.734], [2.746, 2.113, 18.009], [10.796, 0.799, 21.537], [8.768, 10.683, 17.255], [8.405, 2.552, 23.548], [7.774, 2.781, 17.3], [5.596, 2.549, 23.5], [10.794, 4.294, 21.532], [4.298, 0.799, 23.123], [2.664, 7.108, 16.705], [2.826, 0.798, 21.731], [8.076, 0.804, 21.735], [10.039, 7.06, 14.001], [1.711, 2.549, 22.014], [6.361, 8.079, 16.326], [1.712, 9.549, 22.016], [3.154, 9.55, 23.546], [3.153, 2.552, 23.54], [9.55, 4.299, 23.121], [1.712, 6.048, 22.015], [0.657, 4.429, 19.36], [6.042, 0.535, 17.949], [3.393, 10.698, 17.883], [6.963, 9.553, 22.023], [9.317, 9.853, 19.789], [9.635, 7.804, 19.566], [6.729, 5.715, 19.73], [5.546, 0.802, 21.54], [6.222, 7.026, 18.122], [10.9, 11.016, 19.484], [9.55, 0.801, 23.123], [8.407, 6.05, 23.55], [9.651, 2.132, 16.973], [10.848, 2.55, 23.493], [5.597, 6.05, 23.499], [2.825, 7.799, 21.732], [6.96, 2.552, 22.024], [4.203, 2.214, 19.366], [9.483, 5.704, 19.522], [4.299, 7.798, 23.124], [4.296, 4.299, 23.123], [7.764, 0.813, 19.036], [10.793, 7.798, 21.533], [5.596, 9.549, 23.496], [0.934, 1.113, 17.503], [3.153, 6.049, 23.545], [9.447, 1.987, 19.229], [6.969, 2.76, 19.809], [9.552, 7.799, 23.124], [8.406, 9.555, 23.55], [1.509, 2.486, 19.799], [4.847, 10.527, 19.395], [3.247, 4.955, 14.562], [5.545, 7.799, 21.54], [10.848, 6.047, 23.49], [5.545, 4.299, 21.541], [2.825, 4.301, 21.728], [10.848, 9.544, 23.492], [9.686, 7.948, 15.756], [10.985, 8.223, 18.322], [3.714, 2.946, 16.429], [4.821, 8.5, 18.638], [8.147, 8.962, 16.397], [1.726, 5.965, 19.93], [8.074, 7.803, 21.74], [8.095, 4.354, 18.64], [3.197, 5.248, 16.602], [9.551, 2.434, 15.077], [8.045, 7.971, 18.282], [2.06, 4.202, 17.838], [6.716, 9.859, 19.994], [9.372, 2.293, 11.863], [1.167, 6.13, 13.4], [7.322, 5.433, 17.187], [4.661, 5.463, 17.983], [4.042, 1.87, 14.786], [4.757, 9.655, 16.426], [1.29, 8.979, 16.402], [7.177, 1.394, 12.771], [7.953, 4.166, 15.346], [9.051, 5.434, 13.948], [9.974, 4.043, 17.69], [10.043, 4.402, 11.895], [2.669, 7.775, 19.076], [5.773, 0.824, 14.992], [5.774, 9.722, 12.896], [5.186, 4.023, 19.502], [9.824, 0.792, 13.658]]}, "run_times": ["melt and quench of 2 cells with the learned potential PET-MAD, 64 runs (161 atoms): 2,178 to 7,550 s each on 4 vCPUs (AMD EPYC, Intel Xeon).", "r²SCAN relaxation, 127 runs (161 atoms): 115 to 838 s each on 16 vCPUs (AMD EPYC, Intel Xeon).", "HSE06 single point, 4 runs (161 atoms): 594 to 730 s each on 16 vCPUs (AMD EPYC)."]}